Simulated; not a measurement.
{"formula": "Ba2CoGe2O7", "space_group": "P-42_1m", "property": "surface energy and band edges", "of": {"face": "(1 0 0)", "termination": "O, with Ba at 1.26 Å beneath it as cut"}, "method": {"name": "r²SCAN+U (U = 2.3 eV on Co) on a slab, with HSE06 for the band edges that are marked so", "program": "dft", "known_error": "Magnets with a gap are untested, and on ten faces of other crystals ionisation energies were on average 0.8 eV too low in r²SCAN and 0.4 eV off in HSE06, and up to 1.7 and 1.1 too low. No slab in those tests had a U."}, "notes": ["The slab was started in the crystal's magnetic order, and no other was tried at the face.", "The band edges are the crystal's own, and leave out the face's states in the gap.", "The moments are sizes, for each element's outermost atoms, however deep those lie. Each is within a sphere whose radius is about 0.4 of its atom's shortest bond, so a change in that bond at the face changes the value by that alone.", "The cut isn't flat, but goes round some atoms.", "The cut breaks 12.8 Ba–O (2.68 to 2.74 Å) and 4.3 Co–O (1.98 Å) bonds per nm², for the two new faces together.", "The slab is bare and stoichiometric. A learned potential (PET-OMat) chose its cut and starting positions, from which r²SCAN+U relaxed it, with its middle held. A reconstruction may have been missed.", "The remaining notes are on the crystal's structure and ground state.", "In our tests on oxides, the gap in r²SCAN with a U missed measured ones by 0.5 eV on average, and was about as often too wide as too narrow.", "r²SCAN+U can choose the wrong magnetic order, or give one to a crystal that really has none."], "caution": "Some of these results are doubtful; see the notes after them.", "structure": {"cell": {"a": 8.398, "c": 5.564}, "sites": [["Ba", "4e", 0.1653, 0.6653, 0.4923], ["Co", "2a", 0, 0, 0], ["Ge", "4e", 0.3592, 0.8592, 0.0397], ["O", "2c", 0, 0.5, 0.8411], ["O", "4e", 0.3616, 0.8616, 0.7297], ["O", "8f", 0.0795, 0.1843, 0.8123]], "relaxed_in": "r²SCAN+U (U = 2.3 eV on Co)", "starting_structure": "a measured one from the Crystallography Open Database", "slab": {"atoms": 72, "thickness_A": 25.2, "surface_cell": {"a": 5.56, "b": 8.4, "gamma": 90.0}}}, "values": {"surface_energy_J_per_m2": 1.04, "ionisation_energy_eV": 5.57, "electron_affinity_eV": 2.72, "ionisation_energy_hse06_eV": 6.1, "electron_affinity_hse06_eV": 2.39, "gap_at_face_eV": 2.71, "empty_surface_states_below_conduction_bottom_eV": 0.14, "tensile_surface_stress_averaged_over_directions_N_per_m": 0.8, "outer_atoms_move_out_from_slab_middle_A": {"O": -0.16}, "moment_within_spheres_of_topmost_atoms_μB": {"Co": 2.41}, "their_moment_within_spheres_in_the_crystal_μB": {"Co": 2.52}}, "ground_state": {"method": "r²SCAN+U", "program": "dft", "energy_above_hull_meV_per_atom": 0, "magnetic_order": "antiferromagnetic"}, "notes_on_the_results": {"notes": ["In HSE06 the crystal and the slab may have their open shells in different states, so its band edges are less sure.", "In the slab's middle, the orbitals that have a U started from the crystal's own filling. Near its faces they went on from a thinner slab's, which had started from that too. The free atoms were slightly shaken. Some or all of the outer Co ions ended in another filling than the crystal's. The outer ions' other fillings weren't searched, and one may lie lower.", "Another cut of this face gives 1.09 J/m²."]}, "run_times": {"this_property": ["The learned potential PET-OMat, first guess at the structure, which DFT may not use (24 atoms): 10 s on 4 vCPUs (AMD EPYC).", "The learned potential PET-OMat, screening and relaxations of candidate slabs, 4 runs: from 2.4 min (at most 96 atoms, 1 face) to 10 min (at most 96 atoms, 11 faces) on 16 vCPUs (Intel Xeon), summing to 22 min.", "r²SCAN+U relaxation in a fixed cell, 12 runs (spin-polarised): from 54 s (24 atoms, 36 k-points, 5 steps) to 15 min (72 atoms, 4 k-points, cell with vacuum, 12 steps) on 16 vCPUs (AMD EPYC), summing to 59 min.", "r²SCAN+U single point, 3 runs (24 atoms, spin-polarised): from 38 s (36 k-points) to 82 s (40 k-points) on 4 vCPUs (AMD EPYC), summing to 3.3 min.", "r²SCAN+U single point, 14 runs (spin-polarised): from 32 s (48 atoms, 18 k-points) to 4.2 min (144 atoms, 6 k-points, cell with vacuum) on 16 vCPUs (AMD EPYC), summing to 25 min.", "r²SCAN+U single point with band energies, 4 runs (spin-polarised, cell with vacuum): from 5.4 min (72 atoms, 12 k-points, bands at 29 k-points) to 12 min (144 atoms, 6 k-points, bands at 17 k-points) on 16 vCPUs (AMD EPYC), summing to 33 min.", "r²SCAN+U single point with band energies (24 atoms, 16 k-points, bands at 1 k-point, spin-polarised): 26 s on 4 vCPUs (AMD EPYC).", "HSE06 single point with band energies (24 atoms, 16 k-points, bands at 1 k-point, spin-polarised): 75 s on 16 vCPUs (AMD EPYC).", "HSE06 single point, unfinished (72 atoms, 4 k-points, spin-polarised, cell with vacuum): 5.0 h on 32 vCPUs (AMD EPYC).", "HSE06 single point, 2 runs (48 atoms, 6 k-points, spin-polarised, cell with vacuum): 66 min to 3.9 h each on 16 vCPUs (AMD EPYC).", "HSE06 single point, out of memory (96 atoms, 4 k-points, spin-polarised, cell with vacuum): 71 s on 16 vCPUs (AMD EPYC).", "Together these used 277 vCPU-hours.", "These runs were for 4 cuts of its faces together."]}}